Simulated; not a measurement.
{"formula": "Cr4OF11", "space_group": "P1", "property": "electric field gradients and quadrupole couplings", "method": {"name": "r²SCAN+U (U = 1 eV on Cr)", "program": "dft", "known_error": "In our tests on 74 crystals, none a known magnet or with a U, 83 quadrupole couplings lay typically 10% from the measured ones, but small ones can be far off, and in four salts with nearly degenerate d orbitals Fe's Mössbauer splittings were mostly 1.6 to 3 times too large."}, "notes": ["The gradients are for atoms at rest. Vzz is the tensor's principal value of largest size. A coupling is the size of eQVzz/h, for the isotope's tabulated quadrupole moment Q (Stone, IAEA, INDC(NDS)-0833, 2021). A site's number counts its element's sites in the structure's order.", "The gradients are those of the magnetic state, whose order, uneven filling of the orbitals or slight distortion can give a site a gradient or an asymmetry that the structure's symmetry forbids. Where it makes a site's atoms differ, the largest is given. An NQR line leaves out the hyperfine field of that order, which would split it.", "The remaining notes are on the crystal's structure and ground state.", "In our tests on five chlorides and bromides, the gap in r²SCAN with a U was up to 1.5 eV too narrow. We have tested no fluoride, whose gap may be several eV too narrow.", "r²SCAN+U can choose the wrong magnetic order, or give one to a crystal that really has none."], "caution": "Some of these results are doubtful; see the notes after them.", "structure": {"cell": {"a": 4.883, "b": 5.219, "c": 7.2, "alpha": 84.87, "beta": 90.08, "gamma": 89.17}, "sites": [["Cr", "1a", 0, 0, 0], ["Cr", "1a", 0.0088, 0.9868, 0.5024], ["Cr", "1a", 0.5084, 0.4866, 0.5024], ["Cr", "1a", 0.5254, 0.4747, 0.0004], ["O", "1a", 0.8239, 0.2988, 0.9364], ["F", "1a", 0.1407, 0.9884, 0.752], ["F", "1a", 0.1892, 0.3053, 0.437], ["F", "1a", 0.2029, 0.6772, 0.0607], ["F", "1a", 0.3241, 0.1704, 0.0697], ["F", "1a", 0.329, 0.8067, 0.4337], ["F", "1a", 0.3792, 0.4891, 0.7527], ["F", "1a", 0.6419, 0.4821, 0.2527], ["F", "1a", 0.6882, 0.1665, 0.5719], ["F", "1a", 0.698, 0.7987, 0.9368], ["F", "1a", 0.8278, 0.6684, 0.5668], ["F", "1a", 0.8755, 0.9841, 0.2521]], "relaxed_in": "r²SCAN+U (U = 1 eV on Cr)", "starting_structure": "a calculated one from the Alexandria database"}, "values": {"sites": {"Cr1": {"Vzz_1e21_V_per_m2": 4.59, "asymmetry": 0.68, "isotope": "53Cr", "quadrupole_coupling_size_MHz": 16.7, "highest_NQR_line_MHz": 8.94}, "Cr2": {"Vzz_1e21_V_per_m2": -0.57, "asymmetry": 0.58, "isotope": "53Cr", "quadrupole_coupling_size_MHz": 2.07, "highest_NQR_line_MHz": 1.09}, "Cr3": {"Vzz_1e21_V_per_m2": -0.67, "asymmetry": 0.43, "isotope": "53Cr", "quadrupole_coupling_size_MHz": 2.44, "highest_NQR_line_MHz": 1.25}, "Cr4": {"Vzz_1e21_V_per_m2": 4.64, "asymmetry": 0.75, "isotope": "53Cr", "quadrupole_coupling_size_MHz": 16.8, "highest_NQR_line_MHz": 9.16}, "O": {"Vzz_1e21_V_per_m2": -11.4, "asymmetry": 0.95, "Vzz_axis": "at 70° to its shortest bond (to Cr)", "isotope": "17O", "quadrupole_coupling_size_MHz": 7.03, "highest_NQR_line_MHz": 1.88}, "F1": {"Vzz_1e21_V_per_m2": 12.9, "asymmetry": 0.38}, "F2": {"Vzz_1e21_V_per_m2": 12.7, "asymmetry": 0.34}, "F3": {"Vzz_1e21_V_per_m2": 11.4, "asymmetry": 0.06}, "F4": {"Vzz_1e21_V_per_m2": 13.2, "asymmetry": 0.36}, "F5": {"Vzz_1e21_V_per_m2": 12.2, "asymmetry": 0.4}, "F6": {"Vzz_1e21_V_per_m2": 12.9, "asymmetry": 0.36}, "F7": {"Vzz_1e21_V_per_m2": 13.4, "asymmetry": 0.28}, "F8": {"Vzz_1e21_V_per_m2": 12.0, "asymmetry": 0.4}, "F9": {"Vzz_1e21_V_per_m2": 13.6, "asymmetry": 0.32}, "F10": {"Vzz_1e21_V_per_m2": 12.8, "asymmetry": 0.32}, "F11": {"Vzz_1e21_V_per_m2": 13.1, "asymmetry": 0.33}}}, "ground_state": {"method": "r²SCAN+U", "program": "dft", "energy_above_hull_meV_per_atom": 30, "magnetic_order": "ferromagnetic", "kind_of_order_is_decided_in_this_method": false}, "notes_on_the_results": {"notes": ["By Löwdin's projections, O's p orbital along the axis of Vzz holds 1.76 electrons, and the two across it 1.45 each on average. These counts move charge from anions to cations, so they compare only between sites with like neighbours, and to about 0.03 electron. In our tests such counts followed large changes of a gradient, but not always those of about 10%.", "Where the asymmetry is near 1, Vzz's sign and axis say little.", "The remaining notes are on the crystal's structure and ground state.", "The magnetic order is undecided, since the runs disagree on how the lowest states rank.", "The electrons with a U may settle in several states, and this is the lowest that a search found in this cell."]}, "run_times": {"this_property": ["r²SCAN+U single point with electric field gradients (16 atoms, 210 k-points, spin-polarised): 85 s on 16 vCPUs (Intel Xeon).", "r²SCAN+U single point (16 atoms, 210 k-points, spin-polarised): 56 s on 16 vCPUs (AMD EPYC).", "Together these used 38 vCPU-minutes."]}}